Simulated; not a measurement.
{"formula": "Cs3Sc2ThTe6", "space_group": "C2/m", "property": "plasma frequency and Fermi velocity", "method": {"name": "r²SCAN+rVV10", "program": "The DFT code and BoltzTraP2 26.3.1", "known_error": "In our tests on 28 metals, its plasma frequencies missed the measured ones by 13% in the median and were mostly too high, most of all in the magnets Fe and FeSn, at 1.7 and 2.6 times the measured."}, "notes": ["BoltzTraP2 interpolated the bands from 355 irreducible k-points. The sums over the Fermi surface are at 300 K, without spin–orbit coupling. The plasma frequency is Drude's, unscreened. All electrons are taken to have one mean free path λ, which isn't calculated. Correlations that make electrons heavier are left out."], "structure": {"cell": {"a": 7.599, "b": 13.159, "c": 9.246, "beta": 105.94}, "sites": [["Cs", "2a", 0, 0, 0], ["Cs", "4g", 0, 0.3386, 0], ["Sc", "4h", 0, 0.1673, 0.5], ["Th", "2d", 0, 0.5, 0.5], ["Te", "4i", 0.2136, 0, 0.6871], ["Te", "8j", 0.2376, 0.3258, 0.6896]], "relaxed_in": "r²SCAN+rVV10", "starting_structure": "a calculated one from the Alexandria database"}, "values": {"plasma_frequency_eV": 1.75, "rms_fermi_velocity_1e5_m_per_s": 3.0, "resistivity_times_mean_free_path_1e-16_ohm_m2": 50.9, "lowest_plasma_frequency_eV": 1.17, "highest_plasma_frequency_eV": 1.99, "resistivity_times_mean_free_path_along_best_axis_1e-16_ohm_m2": 40.4, "resistivity_times_mean_free_path_along_worst_axis_1e-16_ohm_m2": 98.1}, "ground_state": {"method": "r²SCAN+rVV10", "program": "dft", "energy_above_hull_meV_per_atom": 9, "magnetic_order": "none"}, "notes_on_the_results": {"notes": ["The plasma frequency is 1.99 eV along a, 1.98 along b and 1.17 normal to the ab plane, with a root mean square of 1.75. On their own k-mesh, these sums have 0.48 states per eV and atom at the Fermi level.", "The resistivity times λ is 40.4 × 10⁻¹⁶ Ω m² at 2° from a, 41.6 along b and 98.1 at 2° from the normal to the ab plane, with a harmonic mean of 50.9.", "The remaining notes are on the crystal's structure and ground state.", "The ground state's Fermi level lies about 0.3 eV above a gap of about 1.4 eV, with 1 electron between them for every 12 atoms."]}, "run_times": {"this_property": ["r²SCAN+rVV10 single point with band energies, 5 runs (12 atoms, 96 k-points): from 25 s (bands at 55 k-points) to 79 s (bands at 320 k-points) on 16 vCPUs (Intel Xeon), summing to 4.5 min.", "BoltzTraP2, band interpolation and Boltzmann transport, 3 runs (12 atoms, 4 bands): from 2 s (151 irreducible k-points) to 3 s (55 irreducible k-points) on 4 vCPUs, summing to 7 s.", "Together these used 72 vCPU-minutes."]}}